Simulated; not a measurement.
{"formula": "Cu2WS4", "space_group": "I-42m", "property": "refractive index and optical absorption", "method": {"name": "r²SCAN+rVV10 by independent particles, moved to HSE06's gap, without excitons, local fields, phonons or spin–orbit coupling", "program": "dft", "known_error": "In our tests on 54 crystals with direct gaps over 1.2 eV, it missed the refractive index measured below the gap by 3% on average, while Abbe numbers were about a quarter too high, and absorption near the edge was often only half the measured."}, "notes": ["Local fields would lower the index and the absorption most for light polarised perpendicular to its layers. In our tests on four layered semiconductors, that index less the one within the layers was 0.2 to 0.6 too high, so a large birefringence may be half the real one, and a small one many times too small or of the wrong sign. If p, d or f levels of W form a band edge, spin–orbit coupling mixes them, which can brighten a weak or forbidden transition, though not one that parity forbids, and can shrink the spread between polarisations.", "The onsets share the error of HSE06's gap. In our tests on nine compounds of Cu with an early transition metal, HSE06 was usually too wide, by 0.3 eV on average, and in two such oxides of Ag it was within 0.25.", "Coordinates of k are in the reciprocal axes of the conventional cell.", "The remaining notes are on the crystal's structure and ground state.", "r²SCAN+rVV10 puts Cu's and Ag's filled d levels too high, so such a compound's gap is typically 0.6 to 1.1 eV too narrow, and can close."], "caution": "Some of these results are doubtful; see the notes after them.", "values": {"refractive_index_at_long_wavelengths": 2.64, "electronic_permittivity": 6.98, "refractive_index_at_589_nm": 2.92, "refractive_index_at_589_nm_by_polarisation": {"across c": 3.04, "along c": 2.68}, "birefringence_at_long_wavelengths": 0.271, "birefringence_at_589_nm": 0.352, "abbe_number": null, "onset_of_direct_absorption_at_1_per_μm_eV": 2.7, "onset_above_band_gap_eV": 0.36, "onset_of_direct_absorption_at_10_per_μm_eV": 2.9, "direct_absorption_at_589_nm_per_μm": 0, "efficiency_of_an_ideal_solar_cell_0.5_μm_thick_by_direct_absorption_percent": 7.3}, "structure": {"cell": {"a": 5.393, "c": 10.12}, "sites": [["Cu", "4c", 0, 0.5, 0], ["W", "2a", 0, 0, 0], ["S", "8i", 0.239, 0.239, 0.1274]], "relaxed_in": "r²SCAN+rVV10", "starting_structure": "a measured one from the Crystallography Open Database"}, "measured": ["The measured optical gap is about 2.1 eV, at an unstated temperature, by diffuse reflectance, on a powder, taken here to be of the form with space group I-42m (Wang et al., Advanced Science, 2015).", "A measured optical gap includes the effect of vibrations, which usually narrow it, by as much as 1 eV in the widest gaps. The exciton's binding lowers it too, and only some calculations include that. It can lie above a calculated one where the gap is indirect or forbidden, or where it is read from a Tauc plot, which depends on the kind of transition that is assumed."], "ground_state": {"method": "r²SCAN+rVV10", "program": "dft", "energy_above_hull_meV_per_atom": 39, "magnetic_order": "none"}, "notes_on_the_results": {"notes": ["Every transition is moved up by 0.74 eV, which makes the least direct gap 2.69 eV, as in HSE06. The band gap in HSE06 is 2.34 eV, and without phonons nothing is absorbed between the two.", "The transition across r²SCAN+rVV10's least direct gap, at the zone-boundary point k = (0.5, 0.5, 0), is weak: its Kane energy 2|p|²/m is 0.50 eV, as a mean over polarisations (0.75 across c and 0.00 along c). The first transition at that point whose mean Kane energy is 1 eV or more lies 3.03 eV higher.", "Some polarisation reaches 1 per μm at 2.69 eV, and at 2.87 eV all of them do, a spread of 0.18 eV. By axis, it is first reached at 2.69 eV across c and 2.87 eV along c.", "Up to 10 eV, the mean ε₂, smoothed, has 5 peaks, of which the lowest in energy and the most prominent are 8.1 at 3.2 eV, 9.1 at 3.9 eV, 8.5 at 4.5 eV and 5.5 at 8.0 eV.", "The mean index rises by 0.3437 from 656 to 486 nm, for an Abbe number of 5.6, which doesn't count, since the crystal absorbs at or near those wavelengths.", "Sunlight (AM1.5G) offers 8.4 mA/cm² above the band gap of 2.34 eV, of which a film 500 nm thick on a mirror, with no reflection at its front, absorbs 3.9. With only the radiative loss of a perfect absorber with that gap, a film's efficiency would be 7.3%. That counts only direct absorption. With so indirect a gap a real film also absorbs with a phonon's help, as silicon does, and could be far more efficient."]}, "run_times": {"this_property": ["HSE06 single point with band energies (7 atoms, 75 k-points, bands at 5 k-points): 43 s on 16 vCPUs (AMD EPYC).", "r²SCAN+rVV10 single point with independent-particle optics, 2 runs (7 atoms, 147 k-points): 17 s (1 k-point for the optics, 18 empty bands) and 3.0 min (34 empty bands) on 4 vCPUs.", "Together these used 24 vCPU-minutes."]}}